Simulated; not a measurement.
{"formula": "NaLuO2", "space_group": "R-3m", "property": "effective masses", "method": {"name": "r²SCAN without spin–orbit coupling or phonons, as the bare bands' conductivity masses, averaged over each edge's carriers at 300 K", "program": "The DFT code and BoltzTraP2 26.3.1", "known_error": "In our tests against HSE06 with spin–orbit coupling, r²SCAN's mean masses were 8% off for the electrons of 12 semiconductors and 13% off for the holes of nine, which were mostly too light."}, "notes": ["A carrier's mass is the harmonic mean over directions.", "The distance to the next band is the least at one k-point, among the states within 0.1 eV of the edge.", "r²SCAN puts lutetium's filled 4f level too high, so it may form the valence top here or mix into it, where a real crystal's doesn't.", "The remaining notes are on the crystal's structure and ground state.", "The gap in r²SCAN is typically 20 to 30% too narrow, by our tests."], "structure": {"cell": {"a": 3.317, "c": 16.441}, "sites": [["Na", "3a", 0, 0, 0], ["Lu", "3b", 0, 0, 0.5], ["O", "6c", 0, 0, 0.2371]], "relaxed_in": "r²SCAN", "starting_structure": "a calculated one from the Materials Project"}, "values": {"electron_mass_mₑ": 0.4, "electron_masses_by_direction_mₑ": {"in the ab plane": 0.39, "along c": 0.43}, "electron_density_of_states_mass_mₑ": 0.39, "effective_density_of_conduction_states_at_300_K_per_cm3": 6.2e+18, "conduction_bottom_at": "Γ", "distance_to_the_next_conduction_band_eV": 2.44, "hole_mass_mₑ": 2.0, "hole_masses_by_direction_mₑ": {"in the ab plane": 1.4, "along c": 11}, "hole_density_of_states_mass_mₑ": 4.2, "effective_density_of_valence_states_at_300_K_per_cm3": 2.2e+20, "valence_top_at": "Γ", "distance_to_the_next_valence_band_eV": 0.0}, "ground_state": {"method": "r²SCAN", "program": "dft", "energy_above_hull_meV_per_atom": 0, "magnetic_order": "none"}, "notes_on_the_results": {"notes": ["Two bands meet at the valence top, to within 5 meV."]}, "run_times": {"this_property": ["r²SCAN single point with band energies, 6 runs (4 atoms, 196 k-points): from 4 s (bands at 1 k-point) to 8 s (bands at 320 k-points) on 4 vCPUs, summing to 34 s.", "BoltzTraP2, band interpolation and Boltzmann transport (4 atoms, 4 bands, 611 irreducible k-points): 20 s on 4 vCPUs (AMD EPYC).", "Together these used 3.6 vCPU-minutes."]}}